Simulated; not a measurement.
{"material": "amorphous Ge₃₄As₂₆Se₄₀", "nominal_atomic_percent": {"As": 26.0, "Ge": 34.0, "Se": 40.0}, "how_its_cells_were_made": "A learned potential (a NEP) cooled 6 melts of about 100 atoms (starting temperature 1200 K) at 0.7 K/ps, under 0.3 GPa, and another, PET-MAD, annealed them. VASP, in r²SCAN+rVV10 without spin, then relaxed each glass's atoms and volume at 0 K. The melts were cooled under a load, which was chosen to bring six trial glasses near their measured densities. So fast a quench leaves more disorder than a real glass has, and the composition may really crystallise or unmix.", "cell": "Number 5 of 6. One cell's values scatter about the glass's.", "atoms_in_the_cell": {"As": 26, "Ge": 34, "Se": 40}, "structure": {"method": "A learned potential's quench, last relaxed in r²SCAN+rVV10 by our DFT code.", "cubic_cell_side_angstrom": 13.867, "positions_angstrom": {"As": [[5.16, 10.18, 10.2], [1.14, 11.93, 11.07], [2.72, 7.17, 5.5], [6.72, 6.74, 11.63], [8.55, 10.9, 3.84], [7.36, 5.33, 7.32], [8.06, 10.81, 8.01], [6.82, 3.19, 8.76], [3.82, 0.8, 6.43], [3.56, 0.49, 13.56], [9.57, 8.65, 3.88], [7.32, 7.75, 5.9], [1.72, 1.13, 1.41], [4.03, 2.93, 13.58], [5.75, 7.17, 7.69], [8.63, 7.82, 10.51], [6.23, 12.12, 9.04], [11.23, 13.67, 4.21], [0.36, 11.62, 13.36], [13.66, 8.86, 5.54], [10.39, 11.62, 5.35], [11.94, 0.43, 8.52], [7.87, 4.77, 12.54], [3.41, 9.38, 8.54], [7.83, 5.49, 2.89], [5.95, 2.44, 1.24]], "Ge": [[6.96, 8.88, 9.08], [13.62, 2.16, 5.41], [9.63, 7.03, 2.01], [6.17, 13.52, 12.84], [12.84, 7.57, 7.59], [7.14, 10.22, 5.81], [11.69, 9.81, 4.26], [10.73, 4.05, 3.34], [2.37, 13.52, 3.29], [9.19, 6.23, 8.73], [9.79, 5.65, 13.77], [12.93, 12.35, 9.68], [13.65, 13.78, 0.55], [0.14, 7.34, 9.93], [9.23, 2.61, 8.54], [1.06, 3.69, 2.38], [6.07, 1.8, 6.82], [3.48, 11.53, 0.47], [5.2, 8.14, 0.69], [5.87, 1.33, 10.71], [12.03, 12.72, 2.09], [6.18, 7.03, 3.87], [0.17, 4.72, 9.55], [13.63, 4.89, 0.07], [11.8, 11.15, 12.93], [7.88, 10.87, 0.26], [12.9, 7.76, 12.29], [1.13, 11.26, 6.14], [6.68, 4.77, 0.84], [4.64, 12.42, 7.19], [2.23, 0.26, 11.48], [8.56, 1.7, 5.1], [0.43, 1.86, 11.48], [1.63, 5.17, 6.5]], "Se": [[12.45, 1.3, 12.86], [2.17, 8.56, 10.41], [5.61, 9.08, 2.82], [12.83, 2.55, 3.01], [10.0, 3.55, 1.01], [0.63, 13.68, 4.92], [2.57, 11.7, 8.26], [4.41, 0.62, 4.08], [10.32, 12.56, 0.39], [5.06, 3.51, 11.54], [11.18, 11.09, 10.66], [1.22, 4.06, 11.95], [7.71, 0.03, 6.58], [2.51, 4.77, 8.64], [3.65, 0.81, 9.67], [10.47, 7.71, 7.29], [7.61, 1.37, 13.75], [5.86, 12.16, 1.11], [7.82, 11.98, 11.95], [4.87, 10.87, 5.42], [13.79, 1.87, 9.08], [0.85, 7.41, 3.93], [7.31, 8.29, 13.46], [13.13, 5.28, 6.74], [11.18, 8.95, 13.55], [6.62, 3.01, 4.81], [10.18, 2.9, 6.34], [13.05, 10.62, 2.52], [4.55, 5.9, 0.67], [4.24, 5.69, 4.37], [11.74, 5.57, 12.33], [2.58, 11.25, 2.74], [10.39, 4.39, 9.61], [1.98, 3.28, 4.98], [9.25, 0.66, 3.1], [13.01, 11.1, 7.6], [3.47, 9.25, 13.49], [10.02, 0.81, 9.9], [0.77, 7.11, 13.82], [11.7, 6.25, 2.95]]}}, "density": {"method": "The volume that VASP's r²SCAN+rVV10 gave after the learned potential's quench.", "known_error": "It was about 4% under the measured density in 32 chalcogenide glasses and films.", "g_per_cm3": 4.72}, "thermal_conductivity": {"method": "Calculated by the harmonic theory of Allen and Feldman, in r²SCAN+rVV10 without spin, by our plane-wave PAW DFT code. That relaxed the cell's atoms again at its volume, to 0.003 eV/Å, and found its force constants by perturbation theory, at 300 eV and Γ. They were interpolated to 4×4×4 wavevectors, with the long-ranged forces of the Born charges. A mode's diffusivity sums its couplings to the others by the heat flux, and we gave that sum's delta function a Gaussian's standard deviation of 0.44 meV, which is four spacings of the lower half of the modes. The modes have Bose–Einstein statistics, and the structure is frozen at every temperature. Anharmonicity, the long free paths of sound waves, any electrons' heat and a film's interfaces are left out.", "known_error": "It usually reads low, and it failed its check on changes. For about 35 chalcogenide glasses and films at room temperature, it gave a median of about 0.75 of the measured value, and 0.6 to 1.15 for eight in ten. Most bulk selenides read about 0.7, as did Ge₂Sb₂Te₅, the best-measured film, while one laboratory's films and two Te-rich glasses mostly read high. It followed the changes among bulk Ge–Ga–Se glasses, but among like tellurides it did worse than assuming none. Other temperatures are unchecked, and many such glasses soften or crystallise below 600 K.", "at_300_k_w_per_m_k": 0.205, "along_x_y_and_z_at_300_k_w_per_m_k": [0.203, 0.211, 0.201], "by_temperature_w_per_m_k": {"100 K": 0.181, "150 K": 0.195, "200 K": 0.201, "250 K": 0.204, "300 K": 0.205, "400 K": 0.207, "500 K": 0.208, "600 K": 0.208}}, "dielectric_response": {"method": "Perturbation theory in r²SCAN+rVV10 by our DFT code, on one shifted k-point, with the ions' part from the harmonic modes at Γ. One soft mode can dominate that part in a cell.", "known_error": "These weren't checked against measurements, and defect levels in a quenched cell's gap can inflate them. In 99 chalcogenide cells the electronic constant was a median 6% above that of a method in VASP, and the static one 9%. In this cell, the program warned that the k-points may be too few for this response.", "electronic_dielectric_constant": 11.9, "static_dielectric_constant": 18.7, "mean_born_charges_e": {"As": -0.04, "Ge": 2.11, "Se": -1.77}}, "run_times": ["r²SCAN+rVV10 relaxation, perturbation theory with a field and Allen–Feldman sums in our DFT code (100 atoms): 1,238 s on 16 vCPUs (AMD EPYC)."]}